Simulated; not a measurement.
{"formula": "Sc3AuGe3", "space_group": "C2/m", "property": "Bader charges", "method": {"name": "r²SCAN, with Bader's analysis of the density", "program": "our DFT code", "known_error": "In our tests on over 100 crystals, our DFT code's and VASP's mean charges of an element differed by 0.01 e in the median, and by about 0.3 e at most, in perchlorates, where our DFT code's match a calculation with all the electrons."}, "notes": ["Sites are numbered by element in the order of the structure's list, and are given only where an element's atoms differ by 0.05 e or more.", "A Bader charge is not an oxidation state: in a salt it's usually smaller, and in an alloy it also counts how the atoms share the space.", "Our own script averages the atoms' charges, and gives any maximum of the density on a bond between two like atoms of a non-metal or metalloid to those atoms.", "Electrons between the atoms, as in an electride, count as an atom's unless the density has a maximum there.", "The values leave out spin–orbit coupling."], "values": {"mean_charges_e": {"Sc": 1.52, "Au": -1.26, "Ge": -1.1}, "charges_of_unlike_sites_e": {"Sc1": 1.56, "Sc2": 1.48, "Sc3": 1.52, "Ge1": -0.45, "Ge2": -1.53, "Ge3": -1.31}, "mean_basin_volumes_Å3": {"Sc": 12.0, "Au": 24.3, "Ge": 24.0}}, "structure": {"cell": {"a": 10.226, "b": 4.124, "c": 13.275, "beta": 109.15}, "sites": [["Sc", "4i", 0.0201, 0, 0.3724], ["Sc", "4i", 0.1037, 0, 0.9264], ["Sc", "4i", 0.2319, 0, 0.2201], ["Au", "4i", 0.2682, 0, 0.6164], ["Ge", "4i", 0.3744, 0, 0.4529], ["Ge", "4i", 0.3768, 0, 0.9254], ["Ge", "4i", 0.4939, 0, 0.7775]], "relaxed_in": "r²SCAN", "starting_structure": "a calculated one from the Alexandria database"}, "ground_state": {"method": "r²SCAN", "program": "our DFT code", "energy_above_hull_meV_per_atom": 51, "magnetic_order": "none"}, "run_times": {"this_property": ["Our DFT code, r²SCAN single point with Bader charges (14 atoms, 400 k-points): 31 s on 16 vCPUs (Intel Xeon)."]}}